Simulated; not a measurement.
{"formula": "Cu2HgGeSe2S2", "space_group": "C2", "property": "lattice thermal conductivity", "of": {"temperature_K": 300}, "method": {"name": "the phonons' Boltzmann equation with three-phonon, four-phonon and isotope scattering but none by electrons, and wave-like tunnelling between branches, on forces from r²SCAN", "program": "The DFT code, phono3py 4.13 and FourPhonon 1.3, with our own scripts for the force constants", "known_error": "In our test of r²SCAN near 300 K on 7 crystals with such strongly damped phonons, it was typically a factor of 1.4 from the measured value, and mostly too low. None of those was a metal or a magnet, or held hydrogen."}, "notes": ["Se and S are ordered here on sites with like surroundings, over which a real sample may mix them at random. The conductivity is the ordered model's. Scattering by disorder is left out, so the disordered alloy's may be several times lower, above all where it mixes unlike masses.", "The conductivity is a mean over directions, for the perfect lattice as it is at 0 K, whether or not that survives to this temperature.", "The force constants were fitted to the forces in 178 randomly displaced supercells, without the long-range forces of Born charges, which need a gap.", "In r²SCAN the crystal has no gap, or one of under 0.1 eV. Heat that electrons carry, which is most of a good metal's, is left out, and so is their scattering of phonons. In our test, InAs, InSb and black phosphorus, whose calculated gaps are under 0.1 eV, came within 13% of their measured conductivities. Cu, TiC and θ-TaN came within 15% of the lattice's part in published calculations that have that scattering, but W was 4 times as high. Al was about 2 to 3.5 times as high as published even without it. TiN, HfN, TaC and NbC, which were checked for their high values, were 4 to 9 times as high as published lattice parts.", "The strongest bonds set the cubic forces' share, which says little of a loosely held atom.", "The carriers' medians are weighted by the heat that each mode carries, and that of the free path needn't be the product of the other two. These medians follow whichever modes still carry the heat, so more scattering can raise them.", "Branches are counted from the lowest at each wavevector.", "The phonons' mesh has 1,210 wavevectors, and a listed mode's share of the heat is that of all its equivalent wavevectors together. The modes nearest Γ also stand for the longer waves that the mesh misses, so their shares, and those of the lowest frequencies, depend on the mesh. The four-phonon rates are sampled at random, so the lifetime and share of a mode that is scattered mostly that way can be far off.", "Tunnelling between branches is in the conductivity, and is left out of the shares of the heat and of the medians.", "The grains' walls are taken to scatter every phonon. The values by axis within one grain have the bulk crystal's tunnelling.", "The heat capacity and the diffusivity too are the vibrations' alone.", "The supercells' electrons are smeared by 0.2 eV, which weakens any anomaly that comes from the Fermi surface.", "Wavevectors q are in the reciprocal axes of the conventional cell.", "The values leave out spin–orbit coupling.", "The remaining notes are on the crystal's structure and ground state.", "The ground state's two gaps alone don't show whether spin–orbit coupling has inverted the bands.", "r²SCAN puts Cu's and Ag's filled d levels too high, so such a compound's gap is typically 0.6 to 1.1 eV too narrow, and can close."], "caution": "Some of these results are doubtful; see the notes after them.", "structure": {"cell": {"a": 12.11, "b": 5.64, "c": 5.656, "beta": 117.1}, "sites": [["Cu", "4c", 0.2505, 0, 0.2803], ["Hg", "2a", 0, 0.5024, 0], ["Ge", "2b", 0, 0.0176, 0.5], ["Se", "4c", 0.1398, 0.7805, 0.8652], ["S", "4c", 0.1323, 0.234, 0.4036]], "relaxed_in": "r²SCAN", "starting_structure": "a calculated one from the Open Quantum Materials Database"}, "values": {"conductivity_W_per_m_K": 1.4, "conductivity_by_axis_W_per_m_K": {"a": 1.4, "b": 1.4, "c": 1.6}, "principal_conductivities_W_per_m_K": [1.3, 1.4, 1.6], "isotopically_pure_conductivity_W_per_m_K": 1.4, "conductivity_in_100_nm_grains_W_per_m_K": 0.88, "conductivity_by_axis_within_one_100_nm_grain_W_per_m_K": {"a": 0.81, "b": 0.9, "c": 0.98}, "frequency_below_which_heat_is_carried_in_100_nm_grains_cm-1": {"50%": 32, "90%": 90}, "percent_of_heat_by_the_lowest_three_branches_in_100_nm_grains": 59, "lattice_thermal_diffusivity_mm2_per_s": 0.8, "isochoric_heat_capacity_MJ_per_m3_K": 1.8, "heat_carriers": {"median_free_path_nm": 56, "median_speed_km_per_s": 1.9, "median_lifetime_ps": 31, "percent_of_heat_capacity_that_carries_half_the_heat": 0.23}, "frequency_below_which_heat_is_carried_cm-1": {"50%": 23, "90%": 78}, "percent_of_heat_by_frequency_cm-1": {"0 to 20": 38, "20 to 30": 28, "30 to 40": 9, "40 to 50": 3, "50 to 60": 5, "60 to 70": 5, "70 to 80": 3, "80 to 90": 4, "90 to 100": 1, "over 100": 5}, "percent_of_heat_by_branch": {"1": 31, "2": 27, "3": 16, "4": 4, "5": 5, "6": 4, "7 to 24": 12}, "modes_that_carry_the_most_heat": [{"branch": 2, "at": "q = (0, 1/11, 0)", "equivalent_wavevectors": 2, "frequency_cm-1": 14, "speed_km_per_s": 2.4, "lifetime_ps": 150, "percent_of_heat": 4.4}, {"branch": 1, "at": "q = (0, 0, 1/11)", "equivalent_wavevectors": 2, "frequency_cm-1": 11, "speed_km_per_s": 2.2, "lifetime_ps": 150, "percent_of_heat": 4.0}, {"branch": 3, "at": "q = (1/5, 0, 0)", "equivalent_wavevectors": 2, "frequency_cm-1": 23, "speed_km_per_s": 3.4, "lifetime_ps": 61, "percent_of_heat": 3.8}, {"branch": 3, "at": "q = (0, 1/11, 0)", "equivalent_wavevectors": 2, "frequency_cm-1": 21, "speed_km_per_s": 3.7, "lifetime_ps": 51, "percent_of_heat": 3.5}, {"branch": 1, "at": "q = (1/5, 0, −1/11)", "equivalent_wavevectors": 2, "frequency_cm-1": 11, "speed_km_per_s": 2.1, "lifetime_ps": 120, "percent_of_heat": 2.9}, {"branch": 1, "at": "q = (1/5, 1/11, −1/11)", "equivalent_wavevectors": 4, "frequency_cm-1": 15, "speed_km_per_s": 1.7, "lifetime_ps": 100, "percent_of_heat": 2.9}, {"branch": 2, "at": "q = (1/5, 0, 0)", "equivalent_wavevectors": 2, "frequency_cm-1": 15, "speed_km_per_s": 2.1, "lifetime_ps": 110, "percent_of_heat": 2.7}, {"branch": 3, "at": "q = (0, 0, 1/11)", "equivalent_wavevectors": 2, "frequency_cm-1": 24, "speed_km_per_s": 3.7, "lifetime_ps": 36, "percent_of_heat": 2.7}], "heat_capacity_weighted_anharmonic_linewidth_percent_of_frequency": 4.2, "cubic_forces_at_classical_thermal_displacements_percent_of_harmonic": 23, "four_phonon_percent_of_heat_carrying_phonons_scattering": 25, "tunnelling_percent_of_conductivity": 7}, "ground_state": {"method": "r²SCAN", "program": "dft", "energy_above_hull_meV_per_atom": 19, "magnetic_order": "none"}, "notes_on_the_results": {"notes": ["The direction of the lowest principal value lies 3° from the normal to b and c.", "The conductivity would be 35% higher without four-phonon scattering, and unchanged in the relaxation-time approximation.", "Our own correction for the longest sound waves, which phono3py's mesh samples poorly, gives 18% of the conductivity.", "Tunnelling isn't calculated again for the mean values without four-phonon scattering, with one isotope of each element and in grains, but is held at 0.10 W/(m K).", "By the fitted force constants, the lowest optical mode at Γ is 40 cm⁻¹, moving the atoms mostly along c, with 49% of its kinetic energy on Hg, 29% on Cu and 16% on Se; and the lowest mode of the waves that double the cell, at the zone-boundary point q = (1, 0, 0), is 33 cm⁻¹, moving the atoms mostly along b, with 80% of its kinetic energy on Hg. Under 40 cm⁻¹ the fit can be off by tens of cm⁻¹, and can hide a weak instability.", "At 300 K its phonons are strongly damped. Heat then also shifts their frequencies, which is left out, and can change the value by a third or more.", "A separate calculation of its harmonic spectrum, by frozen waves, found no imaginary mode at its own wavevectors."]}, "run_times": {"this_property": ["Drawing of randomly displaced supercells: 1 s on 4 vCPUs (Intel Xeon).", "r²SCAN single point, 182 runs: from 13 s (24 atoms, 32 k-points) to 81 s (40 atoms, 72 k-points) on 16 vCPUs (AMD EPYC), summing to 84 min.", "phono3py and FourPhonon, phonon Boltzmann transport with three-phonon scattering and randomly sampled four-phonon processes, after a fit of force constants to given forces (8 atoms, 1,210 three-phonon q-points): 9.2 min on 16 vCPUs (AMD EPYC).", "Together these used 25 vCPU-hours."]}}